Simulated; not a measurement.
{"title": "A matched pair for the selective deposition of HfO₂: Hf(NMe₂)₄, with AcOH as the inhibitor, on W(110) and on hydroxylated Si₃N₄", "precursor": "Hf(NMe₂)₄ [tetrakis(dimethylamido)hafnium]", "inhibitor": "AcOH [acetic acid]", "co-reactant": "H₂O [water]", "series": ["Selective deposition: Hf(NMe₂)₄ [tetrakis(dimethylamido)hafnium], after each inhibitor, on two surfaces. The first is bare W(110), and the second is β-Si₃N₄(0001) with 6.0 OH and 6.0 NH per nm²", "Selective deposition: Hf(NMe₂)₄ [tetrakis(dimethylamido)hafnium], after AcOH [acetic acid], on two surfaces. The first is bare W(110), and the second is each member in turn"], "method": "Plane-wave PAW DFT, on periodic slabs. Learned potentials quenched any glass and proposed the poses and paths, and r²SCAN+rVV10 refined the lowest, so it gives the structures, bond lengths and charges. The other functionals' energies are single points on those structures, with hybrids only where the slab has a gap. A lower pose or path may exist, and only a few sorts of first reaction were searched. On a layer those were up to three sorts at what is left of the surface, and one attack on the inhibitor.", "known_errors": "Such calculations failed our test of whether they predict a measured selectivity. A kinetic rule, which we fixed beforehand, turned their energies into a call of growth on one surface, on the other, or with no selectivity. It was right for 22 of 50 published cases (44%), where always saying “no selectivity” is right for 25. Of the 25 selective cases it got 6 and had 3 backwards, and it called 9 of the other 25 selective. Where all the functionals agreed it was right for 19 of 38. On 24 further cases it got 11, as does that same guess. This tests the slabs, the energies and that rule together, and says nothing of any one energy's accuracy. The simpler comparisons of rates that are given here weren't tested themselves, and neither they nor the methods' agreement should be read as a forecast of whether or where a film grows. Each surface is one small, ideal patch, which is taken to stay as it is. A rate is that of the most reactive site that was found, however scarce, so a face with few such sites can seem as reactive as one with many. Steps, grain boundaries, dirt, later reactions, the precursor's decomposition in the gas and the growth of nuclei are left out, so a ratio of first steps' rates isn't a film's selectivity. This method's transition states missed our check against measurements: r²SCAN+rVV10 put 18 of 19, mostly of small molecules on silicon and metals, lower against the gas than experiments do, and was off by 0.38 eV on average (76% of their mean size, or 3.7 decades in a rate at 250 °C), and rev-vdW-DF2 by 0.30 eV (59%). A second check judged r²SCAN+rVV10's mean errors by pass marks that we fixed beforehand. Its measurements are mostly of small molecules, and its desorptions mostly of weakly bound ones, near 200 K. The 55 free-energy barriers to desorption from metals were 22% off, mostly too high, which passes, but is no better than guessing one value for all (rev-vdW-DF2 was 30% off, mostly too low, and misses). Without Au and Ag r²SCAN+rVV10's error is 32%, which would miss. The 31 on bare oxides and graphite were 18% off, which passes (rev-vdW-DF2 was 29% off, and misses). The 20 prefactors of desorption were 1.5 decades off, mostly too high, which only just passes, but is no better than guessing one value for all. The 16 free-energy barriers to a first reaction on metals were 26% off, mostly too low, which misses (rev-vdW-DF2 was 26% off, mostly too low, and misses). The 14 free-energy barriers to a layer's decomposition on metals were 51% off, mostly too high, which misses, and is no better than guessing one value for all (rev-vdW-DF2 was 50% off, and misses). The worst was four times too high, in a perfect layer that left its fragments no free site, and 3 more layers gave no value. The 10 chances that a precursor reacts at a collision were 4.2 decades off, too high in 8, which misses, and is no better than guessing one value for all (rev-vdW-DF2 was 4.0 decades off, too high in 8, and misses). About half of those references are our estimates from the dose that saturates a face, whereas the calculation is for its best site. The 12 chances that H₂ or CH₄ reacts at a collision with a metal were 1.6 decades off, too high in 12, which passes (rev-vdW-DF2 was 1.0 decades off, too high in 10, and passes). The 43 full layers' densities were 27% off, which misses. On metals the outcome was right for 42 of 43 molecules that react on heating, and 18 of 27 that leave whole, which misses. Another 5 of its slowest cases hadn't ended. No rate was checked for a precursor of Mo, Ru or Hf, on a native oxide, or for any precursor on a layer. The hydroxylated Si₃N₄ slab isn't in its lowest form. The values here count from the slab as it was prepared, unless they say otherwise.", "definitions": "Energies are electronic ones, in eV, with no zero-point term. A binding energy, a top and a reaction energy count from the surface and the molecule apart, and are negative where they lie lower. A reaction's top is its highest saddle, or what stands in for one, and its products may lie higher still. Its barrier is that top above the whole molecule's bound state, as it's given. No barrier was searched between that state and the gas or a path's start, so the desorption barrier is taken as the binding's size. A reaction's values are those of the site where its path was followed, and its product may lie lower at another. A table of the fastest reaction's rates takes each method's own fastest at each temperature. But on a layer each reaction's way in from the gas was followed too, and gives the top where it's the harder step. A layer's loss counts from the intact layer, with any co-reactant apart. It's that of one of the better-held molecules, so a weaker one may go sooner, and the last ones later. A method that has no value for it is given r²SCAN+rVV10's in the fates. Those and the uptakes are a freshly dosed layer's, before any co-reactant. A star marks what is bound to the surface, and ·H a molecule or ligand that has taken up a hydrogen.", "rates": {"about": "Rates are by transition-state theory, from each named method's energies on r²SCAN+rVV10's structures, with a value for each temperature. The spread is the range of the methods' logarithms. rev-vdW-DF2 and optB88-vdW are close kin, so their agreement shows little. Gases are ideal, with their translation, rigid rotation, symmetry number and spin. Calculated vibrations are r²SCAN+rVV10's harmonic ones, of the whole molecule and of the surface's light atoms that it engages. A small imaginary one counts as real, and any under 50 cm⁻¹ is raised to that. Estimated vibrations come from a rule of ours, which turns a gas's rigid motions into soft vibrations and is fitted to calculated ones, so their prefactors are only typical ones. On 919 calculated states, most of them outside that fit, it misses the free energy's thermal part by 12% on average (about 13-fold in a rate at 280 °C), and by far more with bulky ligands, so it's shifted to match a like calculated state where there is one. For a bulky precursor that is bonded or reacting on an insulator's layer, that shift instead comes from fits of ours to how tightly its structure is held, made on about 4,000 calculated states. With each face left out in turn, they miss those states' thermal part by 5% on average (about threefold in a rate at 250 °C). They're less sure in the most crowded states, and at a top that is no saddle. On a conductor's layer the same fits are used, and are less sure, since they were made on insulators. They're corrected there by half of their mean miss on the clean face, for that precursor or else for others. Every site is taken to cover 0.2 nm², to match the calculated one, to ignore its neighbours and to trap each molecule that strikes it while it's empty. Desorption follows from that by detailed balance. “At once” marks a constant over kT/h, about 10¹³ s⁻¹, where this theory fails and no spread is given. A reaction's rate is how fast an unreacted site is converted for good, if that were its only reaction. A product can fall back until its by-product leaves, or until a further step uses it up, which is assumed to take a second. Only the time that a site spends unreacted is counted, so a rate can exceed that step's. A layer's group that leaves as a molecule counts as lost only once it's in the gas. An H atom that splits off an arriving molecule on a metal is assumed not to return. The rate includes the wait for a molecule, so it can't exceed the collisions, and methods that all reach that limit may still differ on the barrier. Tunnelling, other conformers and a weakly bound molecule's free gliding are left out, so the spread isn't the whole error. These are single steps on an ideal face, and not rates of growth.", "celsius": [150, 250, 350], "pressures_Pa": {"precursor": 10, "inhibitor": 100, "co-reactant": 100}}, "surfaces": {"W(110)": {"is": "bare W(110)", "work_function_eV": {"r²SCAN+rVV10": 4.99}}, "hydroxylated Si₃N₄": {"is": "β-Si₃N₄(0001) with 6.0 OH and 6.0 NH per nm²", "note": "The crystal's own narrow channels run straight through the slab, to its held back. Its lowest empty level lies at its back.", "slab's_band_edges_from_the_vacuum_eV": {"r²SCAN+rVV10": {"highest_filled": -6.61, "lowest_empty": -1.92}, "HSE06-D3(BJ)": {"highest_filled": -7.25, "lowest_empty": -2.17}}}}, "precursor_on_the_clean_surfaces": {"W(110)": {"whole_molecule": {"held_by": "3 bonds between its Hf and the face's W and 3 bonds between its N and the face's W", "shortest_distances_Å": {"its Hf to the face's W": 2.97, "its N to the face's W": 2.3}, "its_most_stretched_bond": "Hf–N, by 7%", "bader_charge_of_the_bound_molecule_e": -0.37, "binding_energy_eV": {"r²SCAN+rVV10": -4.02, "rev-vdW-DF2": -3.41, "optB88-vdW": -3.36, "spread": "0.66 eV (16%)"}, "vibrations": "calculated", "desorption": {"log10_prefactor_per_second_at_250_C": 23.8, "log10_rate_constant_per_second": {"r²SCAN+rVV10": [-23.7, -14.6, -8.5], "rev-vdW-DF2": [-16.6, -8.8, -3.6], "optB88-vdW": [-15.9, -8.3, -3.2], "spread": [7.8, 6.3, 5.3]}}}, "fastest_reaction_by_r²SCAN+rVV10_at_250_C": {"equation": "Hf(NMe₂)₄ → C₈H₂₃HfN₄* + H*, by C–H scission", "sort": "scission of one of its C–H bonds", "lengths_at_its_top_Å": {"C–H, parting": 1.48}, "bader_charge_of_the_gas's_atoms_at_its_end_e": -1.24, "barrier_eV": {"r²SCAN+rVV10": 0.4, "rev-vdW-DF2": 0.37, "optB88-vdW": 0.44, "spread": "0.07 eV (18%)"}, "top_eV": {"r²SCAN+rVV10": -3.62, "rev-vdW-DF2": -3.04, "optB88-vdW": -2.92, "spread": "0.70 eV (19%)"}, "reaction_energy_eV": {"r²SCAN+rVV10": -4.89, "rev-vdW-DF2": -4.13, "optB88-vdW": -3.96, "spread": "0.93 eV (19%)"}, "vibrations": "calculated", "log10_prefactor_per_second_at_250_C": 13.2}, "log10_rate_of_the_fastest_reaction_per_site_per_second": {"r²SCAN+rVV10": [4.1, 4.1, 4.0], "rev-vdW-DF2": [4.1, 4.1, 4.0], "optB88-vdW": [4.1, 4.1, 4.0], "spread": [0.0, 0.0, 0.0]}, "other_reactions": [{"equation": "Hf(NMe₂)₄ → Hf(NMe₂)₃* + NMe₂*", "doubts": ["Some of these results are doubtful; see the notes after them."], "r²SCAN+rVV10": {"reaction_energy_eV": -4.24}, "notes_on_the_results": {"doubts": ["At 250 °C its product mostly falls back.", "One of its bonds parts where no saddle was located, so its saddle is that of another stage."]}}]}, "hydroxylated Si₃N₄": {"cell": "1.50 nm², 150 atoms before the gas, 1×1 k-points and 540 eV", "whole_molecule": {"held_by": "2 hydrogen bonds between its N and the face's H", "shortest_distances_Å": {"its N to the face's H": 1.76}, "bader_charge_of_the_bound_molecule_e": 0.15, "binding_energy_eV": {"r²SCAN+rVV10": -1.04, "rev-vdW-DF2": -0.86, "optB88-vdW": -1.18, "HSE06-D3(BJ)": -1.03, "ωB97M-V": -1.05, "spread": "0.32 eV (31%)"}, "vibrations": "calculated", "desorption": {"log10_prefactor_per_second_at_250_C": 20.6, "log10_rate_constant_per_second": {"r²SCAN+rVV10": [9.3, 11.5, 12.9], "rev-vdW-DF2": [11.4, "at once", "at once"], "optB88-vdW": [7.6, 10.1, 11.8], "HSE06-D3(BJ)": [9.4, 11.6, 13.0], "ωB97M-V": [9.2, 11.4, 12.8], "spread": [3.8, null, null]}}}, "fastest_reaction_by_r²SCAN+rVV10_at_250_C": {"equation": "O–H* + Hf(NMe₂)₄ → O–Hf(NMe₂)₃* + HNMe₂", "doubts": ["Some of these results are doubtful; see the notes after them."], "sort": "exchange of its NMe₂ with the face's O–H", "lengths_at_its_top_Å": {"O–H, parting": 1.16, "H–N, forming": 1.34, "Hf–O, forming": 3.83}, "barrier_eV": {"r²SCAN+rVV10": 0.08, "rev-vdW-DF2": -0.01, "optB88-vdW": 0.05, "HSE06-D3(BJ)": 0.03, "ωB97M-V": 0.19, "spread": "0.20 eV"}, "top_eV": {"r²SCAN+rVV10": -0.95, "rev-vdW-DF2": -0.87, "optB88-vdW": -1.14, "HSE06-D3(BJ)": -1.0, "ωB97M-V": -0.86, "spread": "0.28 eV (29%)"}, "reaction_energy_with_the_by_product_in_the_gas_eV": {"r²SCAN+rVV10": -1.59, "rev-vdW-DF2": -1.44, "optB88-vdW": -1.69, "HSE06-D3(BJ)": -1.73, "ωB97M-V": -1.68, "spread": "0.29 eV (18%)"}, "desorption_barrier_of_the_by_product_eV": {"r²SCAN+rVV10": 0.32, "rev-vdW-DF2": 0.21, "optB88-vdW": 0.32, "HSE06-D3(BJ)": 0.19, "ωB97M-V": 0.33, "spread": "0.14 eV (44%)"}, "vibrations": "calculated", "notes_on_the_results": {"doubts": ["Another proposed path, which might be lower, came to nothing in DFT."]}}, "log10_rate_of_the_fastest_reaction_per_site_per_second": {"r²SCAN+rVV10": [4.1, 4.1, 4.0], "rev-vdW-DF2": [4.1, 4.1, 3.7], "optB88-vdW": [4.1, 4.1, 4.0], "HSE06-D3(BJ)": [4.1, 4.1, 4.0], "ωB97M-V": [4.1, 4.1, 3.7], "spread": [0.0, 0.0, 0.3]}, "other_reactions": [{"equation": "N–H* + Hf(NMe₂)₄ → N–Hf(NMe₂)₃* + HNMe₂", "doubts": ["Some of these results are doubtful; see the notes after them."], "notes_on_the_results": {"doubts": ["Its top is a constrained structure, and no saddle."]}}]}}, "inhibitor_on_the_clean_surfaces": {"W(110)": {"doubts": ["Some of these results are doubtful; see the notes after them."], "whole_molecule": {"held_by": "1 bond between its C and the face's W and 3 bonds between its O and the face's W", "shortest_distances_Å": {"its C to the face's W": 2.2, "its O to the face's W": 2.11}, "its_most_stretched_bond": "C–O, by 21%", "bader_charge_of_the_bound_molecule_e": -1.06, "binding_energy_eV": {"r²SCAN+rVV10": -2.12, "rev-vdW-DF2": -1.82, "optB88-vdW": -1.83, "spread": "0.30 eV (14%)"}, "vibrations": "calculated", "desorption": {"log10_prefactor_per_second_at_250_C": 18.9, "log10_rate_constant_per_second": {"r²SCAN+rVV10": [-5.9, -1.2, 2.0], "rev-vdW-DF2": [-2.4, 1.7, 4.5], "optB88-vdW": [-2.5, 1.6, 4.4], "spread": [3.5, 2.9, 2.5]}}}, "fastest_reaction_by_r²SCAN+rVV10_at_250_C": {"equation": "AcOH → OAc* + H*, by O–H scission", "sort": "scission of its O–H bond", "lengths_at_its_top_Å": {"O–H, parting": 1.28}, "bader_charge_of_the_gas's_atoms_at_its_end_e": -1.18, "reaction_energy_eV": {"r²SCAN+rVV10": -3.07, "rev-vdW-DF2": -2.72, "optB88-vdW": -2.76, "spread": "0.35 eV (11%)"}, "vibrations": "calculated and estimated", "log10_prefactor_per_second_at_250_C": 15.1}, "other_reactions": [{"equation": "AcOH → C₂H₃O₂* + H*, by C–H scission", "doubts": ["Some of these results are doubtful; see the notes after them."], "r²SCAN+rVV10": {"reaction_energy_eV": -2.24}, "notes_on_the_results": {"doubts": ["Its reaction energy is that of a lower form of the product, to which no way was calculated."]}}], "notes_on_the_results": {"doubts": ["The bound molecule has a bond far longer than in the gas (C–O, by 21%), so it's only loosely called whole."]}}, "hydroxylated Si₃N₄": {"cell": "1.50 nm², 150 atoms before the gas, 1×1 k-points and 540 eV", "whole_molecule": {"held_by": "2 hydrogen bonds between its O and the face's H and 1 hydrogen bond between its H and the face's O", "shortest_distances_Å": {"its O to the face's H": 1.7, "its H to the face's O": 1.84}, "bader_charge_of_the_bound_molecule_e": 0.01, "binding_energy_eV": {"r²SCAN+rVV10": -0.83, "rev-vdW-DF2": -0.73, "optB88-vdW": -0.83, "HSE06-D3(BJ)": -0.78, "ωB97M-V": -0.81, "spread": "0.10 eV (12%)"}, "vibrations": "calculated", "desorption": {"log10_prefactor_per_second_at_250_C": 16.7, "log10_rate_constant_per_second": {"r²SCAN+rVV10": [8.0, 9.7, 10.8], "rev-vdW-DF2": [9.2, 10.6, 11.6], "optB88-vdW": [8.0, 9.6, 10.8], "HSE06-D3(BJ)": [8.5, 10.1, 11.2], "ωB97M-V": [8.2, 9.8, 10.9], "spread": [1.2, 1.0, 0.8]}}}, "fastest_reaction_by_r²SCAN+rVV10_at_250_C": {"equation": "OH* + AcOH → OAc* + H₂O", "sort": "condensation of its O–H with the face's O–H group", "lengths_at_its_top_Å": {"O–H, parting": 1.21, "Si–O, parting": 1.82, "H–O, forming": 1.2, "Si–O, forming": 2.04}, "reaction_energy_with_the_by_product_in_the_gas_eV": {"r²SCAN+rVV10": -0.06, "rev-vdW-DF2": 0.0, "optB88-vdW": -0.11, "HSE06-D3(BJ)": -0.05, "ωB97M-V": -0.15, "spread": "0.15 eV"}, "desorption_barrier_of_the_by_product_eV": {"r²SCAN+rVV10": 0.22, "rev-vdW-DF2": 0.15, "optB88-vdW": 0.18, "HSE06-D3(BJ)": 0.15, "ωB97M-V": 0.17, "spread": "0.07 eV (32%)"}, "vibrations": "calculated", "log10_prefactor_per_second_at_250_C": 11.5}, "other_reactions": [{"equation": "AcOH → OAc* + H*, by O–H scission, opening one of the face's Si–N bonds", "doubts": ["Some of these results are doubtful; see the notes after them."], "r²SCAN+rVV10": {"reaction_energy_eV": 0.67}, "notes_on_the_results": {"doubts": ["At 250 °C its product mostly falls back.", "Another proposed path, which might be lower, came to nothing in DFT.", "One of its bonds parts where no saddle was located, so its saddle is that of another stage."]}}]}}, "inhibitor_layers": {"W(110)": {"molecules_in_the_cell": 11, "molecules_per_nm2": 7.4, "height_Å": 4.7, "bonds_to_the_face": {"O–W": {"for_each_molecule": 1.9, "mean_Å": 2.08}}, "share_of_the_face_hidden_from_above": 0.98, "widest_opening_from_above_Å": 0.5, "widest_opening_with_one_missing_Å": 0.9, "energy_of_adding_the_first_eV": {"r²SCAN+rVV10": -2.27, "rev-vdW-DF2": -2.1, "optB88-vdW": -2.2, "spread": "0.17 eV (7%)"}, "loss_by_heat": {"equation": "C₂H₃O₂* → C₂H₃O* + O*", "doubts": ["An acid's layer on a metal may also decompose by C–H scission, which wasn't searched, and so may go far sooner than this.", "Some of these results are doubtful; see the notes after them."], "top_eV": {"r²SCAN+rVV10": 2.2, "rev-vdW-DF2": 2.13, "optB88-vdW": 2.17, "spread": "0.07 eV (3%)"}, "reaction_energy_eV": {"r²SCAN+rVV10": 2.0, "rev-vdW-DF2": 1.94, "optB88-vdW": 1.96, "spread": "0.06 eV (3%)"}, "vibrations": "calculated and estimated", "log10_rate_of_crossing_its_top_per_molecule_per_second": {"r²SCAN+rVV10": [-12.4, -7.5, -4.1], "rev-vdW-DF2": [-11.5, -6.8, -3.5], "optB88-vdW": [-12.0, -7.2, -3.9], "spread": [0.9, 0.7, 0.6]}, "notes_on_the_results": {"doubts": ["By r²SCAN+rVV10 at 250 °C its product mostly falls back, so its rate of crossing is an upper limit on its decomposing by this path.", "In C₂H₃O₂* → C₂H₃O* + O* nothing was followed to the gas. Its products lie where the path ended, which may be far above their lowest places. So the molecule may decompose nearly as fast as it crosses that top.", "The layer is crowded, in that its weakest molecule gains 1.5 eV less than a lone one in r²SCAN+rVV10. Any one molecule's loss can relieve that, so a fast loss may only thin the layer."]}}, "loss_by_H₂O": {"equation": "C₂H₃O₂* + H₂O → AcOH + OH*", "doubts": ["Some of these results are doubtful; see the notes after them."], "top_eV": {"r²SCAN+rVV10": 1.99, "rev-vdW-DF2": 2.13, "optB88-vdW": 2.13, "spread": "0.14 eV (7%)"}, "reaction_energy_with_the_by_product_in_the_gas_eV": {"r²SCAN+rVV10": 1.15, "optB88-vdW": 1.14}, "the_same_with_the_product_settled_to_a_lower_form_which_the_rates_do_not_use_eV": {"r²SCAN+rVV10": 0.74, "rev-vdW-DF2": 0.55, "optB88-vdW": 0.64, "spread": "0.19 eV (26%)"}, "vibrations": "calculated", "log10_rate_per_molecule_per_second": {"r²SCAN+rVV10": [-23.5, -18.8, -15.6], "rev-vdW-DF2": [-25.2, -20.2, -16.8], "optB88-vdW": [-25.2, -20.1, -16.7], "spread": [1.7, 1.4, 1.2]}, "notes_on_the_results": {"doubts": ["Its saddle is DFT's version of a proposed path's top, and wasn't joined to the reactants and the product, so a higher one may lie on the way.", "The layer is crowded, in that its weakest molecule gains 1.5 eV less than a lone one in r²SCAN+rVV10. Any one molecule's loss can relieve that, so a fast loss may only thin the layer."]}}}, "hydroxylated Si₃N₄": {"no_layer": "No layer was built, since by r²SCAN+rVV10 the whole molecule leaves within a second even at 100 °C, and no reaction that was found would leave a lasting product within an hour at 1 kPa and up to 400 °C."}}, "precursor_on_a_full_layer": {"W(110)": {"cell": "1.48 nm², with 161 atoms in the slab and its layer, 2×2 k-points and a cutoff of 540 eV", "whole_molecule": {"held_by": "no bond or hydrogen bond, going by distances", "shortest_distances_Å": {"its H to an inhibitor's O": 2.4}, "height_of_its_Hf_above_the_undisturbed_layer's_highest_heavy_atom_Å": 4.4, "bader_charge_of_the_bound_molecule_e": 0.0, "binding_energy_eV": {"r²SCAN+rVV10": -0.6, "rev-vdW-DF2": -0.51, "optB88-vdW": -0.77, "spread": "0.26 eV (43%)"}, "vibrations": "estimated", "desorption": {"log10_rate_constant_per_second": {"r²SCAN+rVV10": ["at once", "at once", "at once"], "rev-vdW-DF2": ["at once", "at once", "at once"], "optB88-vdW": [11.2, 12.7, "at once"]}}}, "fastest_reaction_by_r²SCAN+rVV10_at_250_C": {"equation": "Hf(NMe₂)₄ → C₈H₂₃HfN₄* + H*, by C–H scission", "doubts": ["Some of these results are doubtful; see the notes after them."], "sort": "scission of one of its C–H bonds", "lengths_at_its_top_Å": {"C–H, parting": 1.61}, "barrier_eV": {"r²SCAN+rVV10": 2.64, "rev-vdW-DF2": 2.95, "optB88-vdW": 2.86, "spread": "0.31 eV (12%)"}, "top_eV": {"r²SCAN+rVV10": 2.03, "rev-vdW-DF2": 2.45, "optB88-vdW": 2.09, "spread": "0.42 eV (21%)"}, "reaction_energy_eV": {"r²SCAN+rVV10": 0.89, "rev-vdW-DF2": 1.27, "optB88-vdW": 0.88, "spread": "0.39 eV (44%)"}, "vibrations": "estimated", "log10_prefactor_per_second_at_250_C": 9.1, "notes_on_the_results": {"doubts": ["The search moved inhibitors by up to 2.5 Å across the face, and the energies include that. No barrier to those moves was calculated, so the layer may block more than this shows."]}}, "log10_rate_of_the_fastest_reaction_per_site_per_second": {"r²SCAN+rVV10": [-29.0, -24.7, -21.7], "rev-vdW-DF2": [-34.0, -28.7, -25.0], "optB88-vdW": [-29.7, -25.3, -22.2], "spread": [5.0, 4.0, 3.3]}}}, "precursor_on_a_layer_with_one_molecule_missing": {"W(110)": {"cell": "1.48 nm², with 154 atoms in the slab and its layer, 2×2 k-points and a cutoff of 540 eV", "whole_molecule": {"held_by": "no bond or hydrogen bond, going by distances", "shortest_distances_Å": {"its H to an inhibitor's H": 2.16}, "height_of_its_Hf_above_the_undisturbed_layer's_highest_heavy_atom_Å": 4.2, "bader_charge_of_the_bound_molecule_e": 0.01, "binding_energy_eV": {"r²SCAN+rVV10": -0.54, "rev-vdW-DF2": -0.44, "optB88-vdW": -0.7, "spread": "0.26 eV (48%)"}, "vibrations": "estimated", "desorption": {"log10_rate_constant_per_second": {"r²SCAN+rVV10": ["at once", "at once", "at once"], "rev-vdW-DF2": ["at once", "at once", "at once"], "optB88-vdW": [12.0, "at once", "at once"]}}}, "fastest_reaction_by_r²SCAN+rVV10_at_250_C": {"equation": "Hf(NMe₂)₄ → C₈H₂₃HfN₄* + H*, by C–H scission", "doubts": ["Some of these results are doubtful; see the notes after them."], "sort": "scission of one of its C–H bonds", "lengths_at_its_top_Å": {"C–H, parting": 1.98}, "barrier_eV": {"r²SCAN+rVV10": 2.2, "rev-vdW-DF2": 2.34, "optB88-vdW": 2.26, "spread": "0.14 eV (6%)"}, "reaction_energy_eV": {"r²SCAN+rVV10": 0.87, "rev-vdW-DF2": 1.29, "optB88-vdW": 0.98, "spread": "0.42 eV (48%)"}, "vibrations": "estimated", "log10_prefactor_per_second_at_250_C": 10.9, "notes_on_the_results": {"doubts": ["By r²SCAN+rVV10 at 250 °C its H could return within a second, so its rate holds only if that H is carried off.", "Its product has a HfC₈H₂₃N₄ with no bond to the face or the layer. Whether that would stay wasn't calculated."]}}, "log10_rate_of_the_fastest_reaction_per_site_per_second": {"r²SCAN+rVV10": [-22.9, -19.4, -17.0], "rev-vdW-DF2": [-25.7, -21.7, -18.9], "optB88-vdW": [-21.7, -18.4, -16.1], "spread": [4.0, 3.3, 2.8]}}}, "comparison": {"about": "These are calculated steps on ideal slabs, and no forecast of whether or where a film grows, even where the methods agree. A rule that we built on such steps called 22 of 50 published cases of selective deposition rightly (44%), where always saying “no selectivity” gets 25. What follows comes from the same states as the rates above. The precursor's uptake is how often an empty site gains it for at least a second. Where the bound molecule stays that long, every collision is assumed to count, less any that a calculated saddle before that state turns back. Otherwise it's the collisions times the chance of its likeliest reaction that leaves its central atom there. It has a range where a product can fall back or carry that atom off, or where the whole molecule, if it ignored its neighbours, would fill most sites but leaves within a second, as the further step that uses that state up takes a second or no time. Where r²SCAN+rVV10 has a by-product leave within that second, its calculated exit is the further step, and gives no range. By our own criterion the inhibitor stays where a lone molecule takes the layer's form within 100 s at 100 Pa, and then can't return to the gas within a second. A form that loses an H to a metal, or an acidic one to a bare metallic nitride's N or a metal's adsorbed O (whose hop to the metal is assumed), stays instead unless it's over 0.2 eV uphill in free energy, with that H adsorbed or gone as H₂ at 0.1 Pa, and always where we lack the H's energy. The layer is then taken to be complete, unless heat removes one of its molecules, or takes one over the top of a scission on a metal (other than a β hydrogen's), within a second, which may only thin it, and the precursor then has no rate. Nor has it where a form that wouldn't last crosses such a top, or loses one of two fragments other than H, sooner than it returns to the gas. Otherwise, where no form stays the surface is taken to be clean, though a few molecules may still break there, and where only another form does, whose layer wasn't calculated, the precursor has no rate. A layer is full by our own cut-off on what a further molecule gains, and a missing molecule's site is as it was before the inhibitor came. Further bonds, cross-links and reactions of a molecule's leftover ligands are left out, and only a few sorts of loss were searched. A form that has given off a by-product is assumed not to return, though on a hydroxylated oxide it might, by taking a neighbouring OH's proton.", "the_inhibitor's_fate": {"W(110)": {"note": "These leave out a possible way of decomposing, which wasn't searched.", "r²SCAN+rVV10": ["stays", "stays", "stays"], "rev-vdW-DF2": ["stays", "stays", "stays but may not fill its layer"], "optB88-vdW": ["stays", "stays", "stays"]}, "hydroxylated Si₃N₄": {"r²SCAN+rVV10": ["reacts too slowly to stay", "reacts too slowly to stay", "reacts too slowly to stay"], "rev-vdW-DF2": ["reacts too slowly to stay", "reacts too slowly to stay", "reacts too slowly to stay"], "optB88-vdW": ["reacts too slowly to stay", "reacts too slowly to stay", "reacts too slowly to stay"], "HSE06-D3(BJ)": ["reacts too slowly to stay", "reacts too slowly to stay", "reacts too slowly to stay"], "ωB97M-V": ["reacts too slowly to stay", "reacts too slowly to stay", "reacts too slowly to stay"]}}, "log10_of_the_precursor's_uptake_on_W(110)_over_that_on_hydroxylated Si₃N₄": {"without the inhibitor": {"r²SCAN+rVV10": [0.0, 0.0, 0.1], "rev-vdW-DF2": [0.0, 0.0, 0.3], "optB88-vdW": [0.0, 0.0, 0.0], "spread": [0.0, 0.0, 0.3]}}, "at_250_C": {"the inhibitor": "By r²SCAN+rVV10, on W(110) the inhibitor stays, and on hydroxylated Si₃N₄ it reacts too slowly to stay. On W(110) the layer may decompose far sooner than calculated, by a scission that wasn't searched.", "without the inhibitor": "By r²SCAN+rVV10, on W(110) the precursor binds by 4.0 eV and stays, and is assumed to be taken up at every collision, which is an upper limit, as any barrier on its way in is left out. On hydroxylated Si₃N₄ the precursor is taken up by reacting (O–H* + Hf(NMe₂)₄ → O–Hf(NMe₂)₃* + HNMe₂), at about 10^4 s⁻¹. Its calculated uptake is within tenfold on the two by all 3 methods. It's over 1 s⁻¹ on both by all 3 methods."}}, "run_times": {"about": "Measured hours of all the calculations that this pair draws on, most of which other records share. A card is a GPU.", "programs": ["dft", "dft", "PET-MAD-S 1.6.0", "simple-dftd3 1.7"], "r²SCAN+rVV10": {"core_hours": 1263.46, "card_hours": 0.02}, "rev-vdW-DF2": {"core_hours": 165.42}, "optB88-vdW": {"core_hours": 150.18}, "HSE06-D3(BJ)": {"core_hours": 0.27, "card_hours": 0.09}, "ωB97M-V": {"core_hours": 0.68, "card_hours": 0.2}, "searches, and other runs": {"core_hours": 731.71, "card_hours": 0.27}}}